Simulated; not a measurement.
{"formula": "La6RuIr", "space_group": "R-3", "property": "plasma frequency and Fermi velocity", "method": {"name": "r²SCAN", "program": "The DFT code and BoltzTraP2 26.3.1", "known_error": "In our tests on 28 metals, its plasma frequencies missed the measured ones by 13% in the median and were mostly too high, most of all in the magnets Fe and FeSn, at 1.7 and 2.6 times the measured."}, "notes": ["BoltzTraP2 interpolated the bands from 1074 irreducible k-points. The sums over the Fermi surface are at 300 K, without spin–orbit coupling. The plasma frequency is Drude's, unscreened. All electrons are taken to have one mean free path λ, which isn't calculated. Correlations that make electrons heavier are left out."], "structure": {"cell": {"a": 6.96, "c": 20.196}, "sites": [["La", "18f", -0.0021, 0.329, 0.9176], ["Ru", "3a", 0, 0, 0], ["Ir", "3b", 0, 0, 0.5]], "relaxed_in": "r²SCAN", "starting_structure": "a calculated one from the Alexandria database"}, "values": {"plasma_frequency_eV": 2.3, "rms_fermi_velocity_1e5_m_per_s": 2.84, "resistivity_times_mean_free_path_1e-16_ohm_m2": 28.5, "lowest_plasma_frequency_eV": 2.22, "highest_plasma_frequency_eV": 2.46, "resistivity_times_mean_free_path_along_best_axis_1e-16_ohm_m2": 24.9, "resistivity_times_mean_free_path_along_worst_axis_1e-16_ohm_m2": 30.7}, "ground_state": {"method": "r²SCAN", "program": "dft", "energy_above_hull_meV_per_atom": 58, "magnetic_order": "none"}, "notes_on_the_results": {"notes": ["The plasma frequency is 2.22 eV in the ab plane and 2.46 along c, with a root mean square of 2.30. On their own k-mesh, these sums have 0.89 states per eV and atom at the Fermi level.", "The resistivity times λ is 30.7 × 10⁻¹⁶ Ω m² in the ab plane and 24.9 along c, with a harmonic mean of 28.5."]}, "run_times": {"this_property": ["r²SCAN single point with band energies, 7 runs (8 atoms, 196 k-points): from 10 s (bands at 56 k-points) to 37 s (bands at 1,074 k-points) on 16 vCPUs, summing to 2.4 min.", "BoltzTraP2, band interpolation and Boltzmann transport, 4 runs (8 atoms, 7 bands): from 2 s (371 irreducible k-points) to 7 s (1,074 irreducible k-points) on 4 vCPUs (AMD EPYC), summing to 15 s.", "Together these used 40 vCPU-minutes."]}}